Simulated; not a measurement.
{"formula": "Sc2IrGa2", "space_group": "P4/mbm", "property": "orbital make-up of the electronic states", "method": {"name": "r²SCAN, with Löwdin's projections of the states", "program": "our DFT code", "known_error": "In our tests on 61 crystals, our DFT code and VASP agreed within 0.05 eV on a centre and 1 point on a share nine times in ten, but another choice of orbitals often changes a share by 10 to 60% of itself, and typically moves a centre by 0.1 eV, or by 0.3 for an early metal's d and 0.7 for a metal's p."}, "notes": ["Our DFT code projects the states on free atoms' orbitals, made orthogonal by Löwdin's method, and our own script averages over energy, so counts and shares are approximate.", "A shell's centre is the mean energy of the middle 80% of its filled states, over all its element's atoms, and its marks are the means around their 10% and 90% points. Its count includes its share of the bonds, so a formally empty shell has one too.", "Energies are from the Fermi level, and states are counted down to −12 eV, or −17 for Sc 3d, Ga 4s and Ga 4p. A shell may have gaps between its marks, so its centre is a mean and needn't be a level. Weight in a distant band can pull a mark far out, and the centre too.", "Densities of states are of both spins, and are converged to about 5%, except beside narrow peaks and in dips. Those at the Fermi level are averaged over about 0.1 eV, so beside a steep edge they take in its tail.", "The rest of the states lies in shells that aren't named, such as most elements' outer s, or in no orbital, as between the atoms. Most metals' empty p shells aren't projected on, so their neighbours' counts and shares take in part of that weight.", "The d shell of Sc is wide enough to take in part of the neighbours' states, so its weight in the filled states and at the Fermi level can be too high.", "These states are calculated without spin–orbit coupling, which would split Ir 5d."], "values": {"filled_shells": {"Sc 3d": {"electrons_per_atom": 1.8, "centre_eV": -1.85, "lower_mark_eV": -5.6, "upper_mark_eV": -0.3}, "Ir 5d": {"electrons_per_atom": 8.0, "centre_eV": -2.35, "lower_mark_eV": -3.8, "upper_mark_eV": -1.0}, "Ga 4s": {"electrons_per_atom": 1.1, "centre_eV": -6.77, "lower_mark_eV": -8.8, "upper_mark_eV": -3.0}, "Ga 4p": {"electrons_per_atom": 2.5, "centre_eV": -2.51, "lower_mark_eV": -6.1, "upper_mark_eV": -0.5}}, "states_at_the_fermi_level_per_eV_per_atom": 0.48, "mean_states_per_eV_per_atom_in_ranges_from_the_fermi_level": {"−1.5 to 0 eV": 0.74, "−0.3 to 0 eV": 0.48, "0 to 0.3 eV": 0.45, "0 to 1.5 eV": 0.48}, "shares_at_the_fermi_level_percent": {"Sc 3d": 56, "Ga 4p": 20, "Ir 5d": 16, "the rest": 8}, "states_at_the_fermi_level_per_eV_per_atom_of_its_element": {"Sc 3d": 0.67, "Ir 5d": 0.38, "Ga 4s": 0.006, "Ga 4p": 0.24}}, "structure": {"cell": {"a": 6.677, "c": 3.888}, "sites": [["Sc", "4g", 0.1748, 0.6748, 0], ["Ir", "2b", 0, 0, 0.5], ["Ga", "4h", 0.3688, 0.8688, 0.5]], "relaxed_in": "r²SCAN", "starting_structure": "a calculated one from the Alexandria database"}, "ground_state": {"method": "r²SCAN", "program": "our DFT code", "energy_above_hull_meV_per_atom": 80, "magnetic_order": "none"}, "notes_on_the_results": {"notes": ["Within 1.5 eV of the Fermi level the density of states, per eV and atom and averaged over about 0.1 eV, is highest (1.00) at −0.65 eV. Within 1.5 eV of the Fermi level it is lowest (0.39) at +0.60 eV."]}, "run_times": {"this_property": ["Our DFT code, r²SCAN single point with density of states (10 atoms, 324 k-points, 1,700-point k-mesh for the density of states): 19 s on 16 vCPUs (AMD EPYC)."]}}